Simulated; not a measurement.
{"formula": "AgGeF6", "space_group": "C2/m", "property": "magnetic ordering temperature, exchange couplings and magnons", "method": {"name": "r²SCAN+rVV10 fit to collinear orders' energies, with a classical Monte Carlo", "program": "The DFT code and UppASD 6.0.2", "known_error": "Our tests had too few crystals with such spins to give its error."}, "notes": ["These values belong to the calculated collinear order, which may well not be the real one, and another order would have others.", "The couplings are from the energies of collinear orders, with the relaxed crystal held. 20 runs were made, in cells of up to 32 atoms. The k-meshes have 48 to 96 points.", "The model leaves out anisotropy, which can hold a collinear order against a small gain.", "The Curie–Weiss temperature is much rougher than an ordering temperature, and can have the wrong sign where couplings compete.", "A coupling's neighbours are the number of such pairs that an atom of its first site has, on average.", "With the same couplings, quantum spins S would have mean-field and Curie–Weiss temperatures (S + 1)/S times as large as these classical ones.", "The remaining notes are on the crystal's structure and ground state.", "Without a U, the gap in r²SCAN+rVV10 of a compound with moments on an open d shell can be several times too narrow.", "r²SCAN+rVV10 can choose the wrong magnetic order, or give one to a crystal that really has none."], "caution": "Some of these results are doubtful; see the notes after them.", "values": {"neel_temperature_K": null, "mean_field_temperature_K": null, "curie_weiss_temperature_K": -7.6, "model_keeps_the_order": false, "magnon_bandwidth_meV": null, "mean_spins_with_what_they_induce_μB": {"Ag": 1.0}, "chief_couplings": [{"pair": "Ag–Ag", "distance_Å": 5.06, "neighbours": 2, "spins": "parallel", "J_meV": -0.19}, {"pair": "Ag–Ag", "distance_Å": 5.17, "neighbours": 4, "spins": "half opposed", "J_meV": 0.23}, {"pair": "Ag–Ag", "distance_Å": 5.43, "neighbours": 4, "spins": "half opposed", "J_meV": 0.01}, {"pair": "Ag–Ag", "distance_Å": 6.0, "neighbours": 2, "spins": "opposed", "J_meV": -1.07}, {"pair": "Ag–Ag", "distance_Å": 7.12, "neighbours": 2, "spins": "opposed", "J_meV": -0.2}, {"pair": "Ag–Ag", "distance_Å": 8.42, "neighbours": 2, "spins": "opposed", "J_meV": 0.0}]}, "structure": {"cell": {"a": 8.418, "b": 6.001, "c": 5.058, "beta": 122.46}, "sites": [["Ag", "2a", 0, 0, 0], ["Ge", "2d", 0, 0.5, 0.5], ["F", "4i", 0.259, 0, 0.4243], ["F", "8j", 0.0692, 0.2914, 0.7913]], "relaxed_in": "r²SCAN+rVV10", "starting_structure": "a calculated one from the Alexandria database"}, "ground_state": {"method": "r²SCAN+rVV10", "program": "dft", "energy_above_hull_meV_per_atom": 31, "magnetic_order": "antiferromagnetic", "kind_of_order_is_decided_in_this_method": false}, "notes_on_the_results": {"notes": ["They are fitted to E = −Σ J e·e over pairs of unit vectors, so a positive J favours parallel spins. There are 7 couplings, out to 8.4 Å, which take in those of longer bonds. Of the couplings, 1 is too small to tell from none, and taken as none. The fit misses the energies by 0.00 meV per spin, where those energies span 3.4 meV per spin. Divalent silver is like divalent copper, for which KCuF₃ came out over four times too warm, and it has hardly been tested here. One of the orders lies 0.37 meV per spin below the calculated order.", "All of one atom's couplings add up to: Ag +2.16 meV. In such a sum each counts as positive where it favours this order. In the model, parallel spins lie 2.1 meV per spin above this order, with the structure held.", "Cooled in UppASD, the model ends in a spiral or canted state, 0.39 meV per spin below this order. That gain is 26.3% of the cooled state's energy. In that state the Ag–Ag pairs at 5.06 Å that are parallel in this order have a mean cosine of −1.00, and the Ag–Ag pairs at 5.17 Å that are opposed in this order have a mean cosine of 0.00.", "In a classical Monte Carlo (UppASD) the cooled state orders at 6.6 K, against 11 K in mean field. Since that state isn't the collinear order that was calculated, neither of its temperatures is given as a value.", "The remaining notes are on the crystal's structure and ground state.", "The crystal's relaxation moved far from the starting structure.", "The crystal's strongest bonds, judged by their lengths, formed chains before its relaxation, and now form a three-dimensional network.", "Started from a learned potential's guess instead, DFT relaxes the crystal into another form, with space group P-1 and 12.44 Å³ per atom, which is 31 meV per atom lower.", "The crystal lies 31 meV per atom above another structure of this formula, one built by analogy with a form of AgSnF₆, in space group P-1."]}, "run_times": {"this_property": ["r²SCAN+rVV10 single point, 20 runs (spin-polarised): from 6 s (16 atoms, 96 k-points) to 25 s (32 atoms, 50 k-points) on 16 vCPUs, summing to 4.2 min.", "UppASD, classical Heisenberg Monte Carlo temperature scan with the model's ground state (2 spins and 16 couplings per cell, supercells of some thousands of spins): 61 s on 16 vCPUs (AMD EPYC).", "Together these used 83 vCPU-minutes."]}}